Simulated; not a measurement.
{"formula": "Tl3U3NpS8", "space_group": "R-3m", "property": "electric field gradients and quadrupole couplings", "method": {"name": "r²SCAN+rVV10", "program": "dft", "known_error": "In our tests on 74 crystals, none a known magnet or with a U, 83 quadrupole couplings lay typically 10% from the measured ones, but small ones can be far off, and in four salts with nearly degenerate d orbitals Fe's Mössbauer splittings were mostly 1.6 to 3 times too large."}, "notes": ["The gradients are for atoms at rest. Vzz is the tensor's principal value of largest size. A coupling is the size of eQVzz/h, for the isotope's tabulated quadrupole moment Q (Stone, IAEA, INDC(NDS)-0833, 2021). A site's number counts its element's sites in the structure's order.", "Spin–orbit coupling is left out, which can move the gradients at and beside Tl, U and Np. In our tests it moved some heavy elements' by next to nothing, and Bi's in Bi₂Se₃ by over half.", "We haven't compared a gradient at Tl with measurement, so the known error doesn't cover it.", "The gradients are those of the magnetic state, whose order, uneven filling of the orbitals or slight distortion can give a site a gradient or an asymmetry that the structure's symmetry forbids. Where it makes a site's atoms differ, the largest is given. An NQR line leaves out the hyperfine field of that order, which would split it.", "The remaining notes are on the crystal's structure and ground state.", "A partly filled 5f shell has several states in r²SCAN, and a calculation can end in one that is up to 0.1 eV per atom above the lowest, with another gap and another ranking of the magnetic orders.", "The ground state's moments on uranium and neptunium are the spins alone, without the orbital moments that spin–orbit coupling brings. The real moments on uranium and neptunium, and their order, may be quite different, or they may vanish.", "r²SCAN puts the filled 5f levels of uranium and neptunium too high and the empty ones too low, which can close a gap, and then makes its magnetic order unreliable.", "r²SCAN+rVV10 can give a metal moments that are too large, or that the real one lacks, and can choose the wrong order."], "caution": "Some of these results are doubtful; see the notes after them.", "structure": {"cell": {"a": 8.159, "c": 22.149}, "sites": [["Tl", "9d", 0.5, 0, 0.5], ["U", "9e", 0.5, 0, 0], ["Np", "3a", 0, 0, 0], ["S", "6c", 0, 0, 0.2661], ["S", "18h", 0.1652, 0.8348, 0.6003]], "relaxed_in": "r²SCAN+rVV10", "starting_structure": "a calculated one from the Alexandria database"}, "values": {"sites": {"Tl": {"Vzz_1e21_V_per_m2": -5.35, "asymmetry": 0.27}, "U": {"Vzz_1e21_V_per_m2": null}, "Np": {"Vzz_1e21_V_per_m2": null}, "S1": {"Vzz_1e21_V_per_m2": 1.16, "asymmetry": 0.0, "Vzz_axis": "along c", "isotope": "33S", "quadrupole_coupling_size_MHz": 1.95, "highest_NQR_line_MHz": 0.976}, "S2": {"Vzz_1e21_V_per_m2": -1.68, "asymmetry": 0.86, "Vzz_axis": "towards a neighbouring Np", "isotope": "33S", "quadrupole_coupling_size_MHz": 2.82, "highest_NQR_line_MHz": 1.57}}}, "ground_state": {"method": "r²SCAN+rVV10", "program": "dft", "energy_above_hull_meV_per_atom": 53, "magnetic_order": "ferromagnetic", "kind_of_order_is_decided_in_this_method": false}, "notes_on_the_results": {"notes": ["In 10²¹ V/m², Vzz comes out as +11.5 (asymmetry 0.16) at U and +20.9 (asymmetry 0.00) at Np. That isn't given as a value, since the f shell may be partly filled, and this calculation can't be relied on for which of its orbitals are filled.", "By Löwdin's projections, S1's p orbital along the axis of Vzz holds 1.50 electrons, and the two across it 1.52 each on average; S2's p orbital along the axis of Vzz holds 1.56 electrons, and the two across it 1.51 each on average. These counts move charge from anions to cations, so they compare only between sites with like neighbours, and to about 0.03 electron. In our tests an imbalance of under 0.2 electron followed the gradient poorly.", "At Tl, a coarser mesh of k-points may change the gradient by up to a quarter, or by 0.04 × 10²¹ V/m² where it is small.", "Where the asymmetry is near 1, Vzz's sign and axis say little.", "The remaining notes are on the crystal's structure and ground state.", "The magnetic order is undecided, since the lowest states are too close to rank with confidence.", "Spin–orbit coupling takes the ground state's density of states at the Fermi level from 0.23 to 0.36 per eV per atom."]}, "run_times": {"this_property": ["r²SCAN+rVV10 single point with electric field gradients, 2 runs (15 atoms, spin-polarised): 2.7 min (6×6×6 k-mesh) and 4.6 min (448 k-points) on 16 vCPUs (Intel Xeon).", "r²SCAN+rVV10 single point (15 atoms, 6×6×6 k-mesh, spin-polarised): 2.9 min on 16 vCPUs (Intel Xeon).", "Together these used 2.7 vCPU-hours."]}}